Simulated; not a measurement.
{"formula": "Zr2FeCo3", "space_group": "P6_3/mmc", "property": "altermagnetism and spin splitting", "method": {"name": "r²SCAN", "program": "dft", "known_error": "Its classing of a given order agreed with a second analysis for all 137 antiferromagnets in our tests, so it is as sure as the calculated order and structure."}, "notes": ["The remaining notes are on the crystal's structure and ground state.", "r²SCAN puts the magnetic metals Cr, Fe and Co too low in energy beside many of their compounds, so one that has been made can seem unstable, most of all where that element is among its competing phases.", "r²SCAN can give a metal moments that are too large, or that the real one lacks, and can choose the wrong order."], "caution": "The crystal's structure or ground state is in some doubt; see the notes after the results.", "values": {"is_altermagnet": false, "largest_spin_moment_within_a_sphere_μB": 2.77, "best_other_order_less_best_altermagnet_meV_per_magnetic_atom": -128}, "structure": {"cell": {"a": 5.033, "c": 7.783}, "sites": [["Zr", "4f", "1/3", "2/3", 0.0569], ["Fe", "2a", 0, 0, 0], ["Co", "6h", 0.8315, 0.663, 0.25]], "relaxed_in": "r²SCAN", "starting_structure": "a calculated one from the Alexandria database"}, "ground_state": {"method": "r²SCAN", "program": "dft", "energy_above_hull_meV_per_atom": 64, "magnetic_order": "antiferromagnetic"}, "notes_on_the_results": {"notes": ["In the calculated order, spins are parallel out to 2.44 Å, and opposed in 2/3 of the Co–Co pairs at 2.49 Å and in none at 2.54 Å. The real crystal's pattern can be another.", "It isn't an altermagnet, since a translation takes one spin's atoms to the other's, which makes the two spins' bands the same at every k-point. Of the orders that were searched, the best altermagnet lies 128 meV per Fe or Co atom higher. That compares the best order of each sort on the structure and k-points of the search's rougher runs, and so leaves out what each gains by relaxing.", "The remaining notes are on the crystal's structure and ground state.", "In its magnetic order, a distortion strains the crystal by up to 1.2% and shifts atoms by up to 0.01 Å, which is averaged out in the structure that is given."]}}